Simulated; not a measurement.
{"formula": "Ti4Ta3", "space_group": "P2_1/m", "property": "orbital make-up of the electronic states", "method": {"name": "r²SCAN, with Löwdin's projections of the states", "program": "our DFT code", "known_error": "In our tests on 61 crystals, our DFT code and VASP agreed within 0.05 eV on a centre and 1 point on a share nine times in ten, but another choice of orbitals often changes a share by 10 to 60% of itself, and typically moves a centre by 0.1 eV, or by 0.3 for an early metal's d and 0.7 for a metal's p."}, "notes": ["Our DFT code projects the states on free atoms' orbitals, made orthogonal by Löwdin's method, and our own script averages over energy, so counts and shares are approximate.", "A shell's centre is the mean energy of the middle 80% of its filled states, over all its element's atoms, and its marks are the means around their 10% and 90% points. Its count includes its share of the bonds, so a formally empty shell has one too.", "Energies are from the Fermi level, and states are counted down to −17 eV. A shell may have gaps between its marks, so its centre is a mean and needn't be a level. Weight in a distant band can pull a mark far out, and the centre too.", "Densities of states are of both spins, and are converged to about 5%, except beside narrow peaks and in dips. Those at the Fermi level are averaged over about 0.1 eV, so beside a steep edge they take in its tail.", "The rest of the states lies in shells that aren't named, such as most elements' outer s, or in no orbital, as between the atoms. Most metals' empty p shells aren't projected on, so their neighbours' counts and shares take in part of that weight.", "These states are calculated without spin–orbit coupling, which would split Ta 5d.", "The remaining notes are on the crystal's structure and ground state.", "r²SCAN can give a metal moments that are too large, or that the real one lacks, and can choose the wrong order."], "structure": {"cell": {"a": 7.324, "b": 4.485, "c": 8.156, "beta": 112.67}, "sites": [["Ti", "2e", 0.0903, 0.25, 0.1005], ["Ti", "2e", 0.2432, 0.25, 0.8189], ["Ti", "2e", 0.6615, 0.25, 0.9593], ["Ti", "2e", 0.9456, 0.25, 0.3831], ["Ta", "2e", 0.3639, 0.25, 0.5317], ["Ta", "2e", 0.517, 0.25, 0.2488], ["Ta", "2e", 0.8054, 0.25, 0.6751]], "relaxed_in": "r²SCAN", "starting_structure": "a calculated one from the Open Quantum Materials Database"}, "values": {"filled_shells": {"Ti 3d": {"electrons_per_atom": 2.9, "centre_eV": -1.23, "lower_mark_eV": -2.8, "upper_mark_eV": -0.2}, "Ta 5d": {"electrons_per_atom": 4.1, "centre_eV": -1.73, "lower_mark_eV": -3.4, "upper_mark_eV": -0.4}}, "states_at_the_fermi_level_per_eV_per_atom": 1.17, "mean_states_per_eV_per_atom_in_ranges_from_the_fermi_level": {"−1.5 to 0 eV": 1.45, "−0.3 to 0 eV": 1.29, "0 to 0.3 eV": 1.17, "0 to 1.5 eV": 0.99}, "shares_at_the_fermi_level_percent": {"Ti 3d": 55, "Ta 5d": 30, "the rest": 15}, "states_at_the_fermi_level_per_eV_per_atom_of_its_element": {"Ti 3d": 1.12, "Ta 5d": 0.83}}, "ground_state": {"method": "r²SCAN", "program": "our DFT code", "energy_above_hull_meV_per_atom": 79, "magnetic_order": "antiferromagnetic"}, "notes_on_the_results": {"notes": ["Within 1.5 eV of the Fermi level the density of states, per eV and atom and averaged over about 0.1 eV, is highest (1.64) at −0.70 eV. It stays above half of that from −1.53 to +1.03 eV, which reaches beyond those 1.5 eV. Within 1.5 eV of the Fermi level it is lowest (0.43) at +1.30 eV."]}, "run_times": {"this_property": ["Our DFT code, r²SCAN single point with density of states (28 atoms, 120 k-points, 600-point k-mesh for the density of states, spin-polarised): 3.9 min on 16 vCPUs (AMD EPYC)."]}}